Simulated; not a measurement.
{"formula": "V12GaSn3", "space_group": "Pmmm", "property": "orbital make-up of the electronic states", "method": {"name": "r²SCAN, with Löwdin's projections of the states", "program": "our DFT code", "known_error": "In our tests on 61 crystals, our DFT code and VASP agreed within 0.05 eV on a centre and 1 point on a share nine times in ten, but another choice of orbitals often changes a share by 10 to 60% of itself, and typically moves a centre by 0.1 eV, or by 0.3 for an early metal's d and 0.7 for a metal's p."}, "notes": ["Our DFT code projects the states on free atoms' orbitals, made orthogonal by Löwdin's method, and our own script averages over energy, so counts and shares are approximate.", "A shell's centre is the mean energy of the middle 80% of its filled states, over all its element's atoms, and its marks are the means around their 10% and 90% points. Its count includes its share of the bonds, so a formally empty shell has one too.", "Energies are from the Fermi level, and states are counted down to −17 eV. A shell may have gaps between its marks, so its centre is a mean and needn't be a level. Weight in a distant band can pull a mark far out, and the centre too.", "Densities of states are of both spins, and are converged to about 5%, except beside narrow peaks and in dips. Those at the Fermi level are averaged over about 0.1 eV, so beside a steep edge they take in its tail.", "The rest of the states lies in shells that aren't named, such as most elements' outer s, or in no orbital, as between the atoms. Most metals' empty p shells aren't projected on, so their neighbours' counts and shares take in part of that weight.", "These states are calculated without spin–orbit coupling, which would split Sn 5p.", "The remaining notes are on the crystal's structure and ground state.", "r²SCAN can give a metal moments that are too large, or that the real one lacks, and can choose the wrong order."], "caution": "The crystal's structure or ground state is in some doubt; see the notes after the results.", "structure": {"cell": {"a": 4.96, "b": 4.957, "c": 9.965}, "sites": [["V", "2i", 0.2591, 0, 0], ["V", "2j", 0.2482, 0, 0.5], ["V", "2r", 0, 0.5, 0.1207], ["V", "2r", 0, 0.5, 0.3739], ["V", "4v", 0.5, 0.2537, 0.242], ["Ga", "1f", 0.5, 0.5, 0], ["Sn", "1h", 0.5, 0.5, 0.5], ["Sn", "2q", 0, 0, 0.2489]], "relaxed_in": "r²SCAN", "starting_structure": "a calculated one from the Alexandria database"}, "values": {"filled_shells": {"V 3d": {"electrons_per_atom": 4.0, "centre_eV": -1.49, "lower_mark_eV": -3.4, "upper_mark_eV": -0.4}, "Ga 4s": {"electrons_per_atom": 1.2, "centre_eV": -7.12, "lower_mark_eV": -7.6, "upper_mark_eV": -4.4}, "Ga 4p": {"electrons_per_atom": 2.8, "centre_eV": -2.69, "lower_mark_eV": -4.7, "upper_mark_eV": -1.0}, "Sn 5s": {"electrons_per_atom": 1.3, "centre_eV": -8.61, "lower_mark_eV": -9.5, "upper_mark_eV": -5.8}, "Sn 5p": {"electrons_per_atom": 3.3, "centre_eV": -3.43, "lower_mark_eV": -5.1, "upper_mark_eV": -1.4}}, "states_at_the_fermi_level_per_eV_per_atom": 0.65, "mean_states_per_eV_per_atom_in_ranges_from_the_fermi_level": {"−1.5 to 0 eV": 1.19, "−0.3 to 0 eV": 0.82, "0 to 0.3 eV": 0.44, "0 to 1.5 eV": 0.78}, "shares_at_the_fermi_level_percent": {"V 3d": 86, "Sn 5p": 4, "Ga 4p": 2, "the rest": 8}, "states_at_the_fermi_level_per_eV_per_atom_of_its_element": {"V 3d": 0.74, "Ga 4s": 0.014, "Ga 4p": 0.2, "Sn 5s": 0.013, "Sn 5p": 0.13}}, "ground_state": {"method": "r²SCAN", "program": "our DFT code", "energy_above_hull_meV_per_atom": 20, "magnetic_order": "antiferromagnetic"}, "notes_on_the_results": {"notes": ["Within 1.5 eV of the Fermi level the density of states, per eV and atom and averaged over about 0.1 eV, is highest (1.74) at −1.45 eV. It stays above half of that from −2.03 to −0.23 eV, which reaches beyond those 1.5 eV. Within 1.5 eV of the Fermi level it is lowest (0.33) at +0.15 eV.", "The remaining notes are on the crystal's structure and ground state.", "In its magnetic order, a distortion shifts atoms by up to 0.06 Å, which is averaged out in the structure that is given."]}, "run_times": {"this_property": ["Our DFT code, r²SCAN single point with density of states (16 atoms, 196 k-points, 1,183-point k-mesh for the density of states, spin-polarised): 9.1 min on 16 vCPUs (AMD EPYC)."]}}